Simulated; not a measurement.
{"material": "amorphous SiO₂/largely crystalline HfO₂ with an oxide layer of 50% Nb and 50% Zr", "family": "dipole layers between amorphous silica and largely crystalline hafnia", "design": {"dopant": "Nb", "codopant": "Zr", "share": 50}, "added_cations_1e14_per_cm2": {"Nb": 3.63, "Zr": 3.63}, "method": "Learned potentials made this structure. NEP89 quenched the two films, and PET-MAD relaxed them, and then, with every mass set to 25 u, melted the middle of the stack at 5000 K, held it at 3200 K for 4.5 ps, cooled it to 1400 K in 9 ps and then to 100 K, and relaxed it. r²SCAN at 500 eV (PAW, Γ point, dipole correction) then relaxed it for up to 12 steps, towards 0.12 eV/Å. Atoms tagged 0 stayed where the potentials put them, and those tagged 2 moved as one body. The undoped stacks' and crystalline oxides' values were calculated beforehand in the DFT code, with the same PAW files. A threshold shift is the vacuum step of a blank, which is the same stack with a layer of HfO₂, less this stack's.", "check_against_measurements": "This method missed its check: for six elements, differences between mean shifts were 0.32 V off, where 0.25 was allowed and predicting no change gives 0.44. That supports a large change's direction, and not its size. The other quantities are unchecked. No measured shift was compared for Nb. No measured shift was compared for Zr.", "limits": "There is no silicon channel, gate metal or fixed charge, and the layer was put at the interface by hand. The potentials have no explicit long-range electrostatics. PET-MAD's energies favour large dipoles more than r²SCAN's do, so it probably exaggerates differences between layers. The slab's free faces can set its gap. The melt's height is fixed by an assumed volume for each oxide, which the added thickness mostly repeats.", "note": "This is one small glass. Its step scatters from glass to glass by 0.6 to 1.2 V, depending on the layer, so only the mean of many is a prediction. A state's shares are as the DFT code divides it among the atoms, and another division would give other shares.", "zero_of_the_shifts": "The blank only adds HfO₂ to HfO₂, which should shift nothing, yet its vacuum step lies 0.26 ± 0.05 V from that of the stack with no layer, for an unknown cause. So the zero of these shifts is unsure by about that much, and those from the blank were mostly more negative than the measured ones. This layer's mean shift is negative from the blank and positive from the stack with no layer, so the calculation doesn't show which way it moves a threshold.", "threshold_shift_of_all_cells_V": {"mean": -0.132, "standard_error": 0.067, "cells": 126, "mean_from_the_stack_with_no_layer": 0.133}, "r2SCAN": {"vacuum_step_hafnia_less_silica_eV": -1.526, "slab_gap_eV": 3.395, "highest_filled_state_shares": {"O": 0.95, "Si": 0.0, "Hf": 0.05, "Zr": 0.0, "Nb": 0.0}, "lowest_empty_state_shares": {"O": 0.32, "Si": 0.0, "Hf": 0.06, "Zr": 0.06, "Nb": 0.56}, "threshold_shift_V": -0.059, "largest_force_left_eV_per_angstrom": 0.087, "dopants": {"Nb": {"effective_coordination_number": 4.91, "oxygen_bond_angstrom": 1.937, "share_of_its_oxygens_on_Si": 0.26, "share_of_its_oxygens_on_Hf": 0.61}, "Zr": {"effective_coordination_number": 5.48, "oxygen_bond_angstrom": 2.079, "share_of_its_oxygens_on_Si": 0.38, "share_of_its_oxygens_on_Hf": 0.52}}, "Si_O_Si_bridges": 41, "oxygens_on_one_Si": 14, "O_O_bonds": 0}, "structure_from_the_learned_potentials": {"cell_angstrom": [10.5, 10.5, 30.0], "elements": "O O Si O O O O Si O O O Si O O O Si O Si Si O O O O O O O Si O Si Si O O O Si O O Si O Si O Si O O O O Si O O Si O Si O O O O Si O O Si O O Si Si O O Si Si O Si Si O O O Hf O Hf O Hf Hf Hf Hf Hf O O O O O Hf O O O O O O O Hf O Hf O Hf O Hf O O Hf O Hf O Hf O O O Hf O O O O Hf O O O O O Hf O Hf Hf O O O Hf O Hf O O O O Hf O Hf O O O O O Zr Zr O Zr O Zr O O O O O O O O O O O Nb Nb Nb Nb O O O O", "tags": "01110110011110011111010011011001010100000110011000001100011110110000110111122212122222121112121122212221112212111122212212121121121111112222212111111111111111111111111111", "positions_angstrom": [[8.967, 6.445, 8.503], [1.723, 8.608, 15.565], [1.478, 3.348, 12.204], [4.976, 6.71, 10.118], [9.405, 0.626, 8.389], [6.077, 7.206, 12.514], [9.101, 4.771, 10.542], [9.169, 3.607, 6.634], [5.308, 5.463, 5.675], [5.296, 2.21, 17.254], [0.117, 10.094, 13.079], [7.666, 7.32, 12.158], [3.937, 5.568, 12.312], [7.286, 8.563, 8.266], [1.901, 3.538, 7.916], [4.081, 10.342, 14.095], [9.358, 0.768, 11.08], [2.05, 4.291, 9.325], [8.82, 0.034, 9.756], [2.76, 9.664, 10.086], [4.008, 9.13, 7.756], [3.622, 4.691, 9.438], [6.119, 5.39, 8.108], [0.86, 5.498, 9.176], [5.202, 9.463, 10.973], [2.948, 0.624, 14.995], [3.455, 10.267, 8.751], [6.387, 4.882, 11.314], [3.628, 9.324, 11.419], [6.698, 5.622, 6.556], [3.082, 10.198, 5.594], [9.076, 3.35, 15.141], [2.336, 0.606, 7.927], [10.03, 8.598, 13.363], [7.866, 4.524, 6.209], [0.315, 2.267, 12.604], [9.377, 0.523, 6.762], [7.292, 7.122, 6.2], [1.704, 3.716, 6.313], [3.676, 7.601, 5.46], [1.979, 0.696, 6.332], [5.849, 1.447, 11.673], [4.327, 8.785, 14.463], [3.804, 6.419, 7.64], [4.608, 0.813, 9.274], [0.308, 7.996, 16.08], [8.679, 1.1, 13.75], [8.884, 2.026, 6.31], [8.414, 7.812, 9.177], [9.402, 3.874, 8.219], [4.685, 5.792, 8.831], [0.396, 0.261, 6.185], [1.776, 3.291, 10.597], [3.97, 9.804, 16.985], [2.661, 4.949, 5.75], [9.754, 5.168, 9.124], [0.123, 4.007, 5.952], [0.296, 6.453, 16.616], [9.873, 0.957, 12.586], [3.091, 7.933, 11.979], [7.714, 7.316, 10.545], [7.172, 8.71, 6.633], [7.979, 4.676, 11.711], [7.212, 0.233, 9.787], [8.358, 9.813, 6.264], [4.127, 9.036, 6.139], [3.829, 6.07, 6.057], [2.122, 2.226, 5.756], [5.295, 6.08, 11.598], [5.737, 0.416, 10.426], [5.762, 9.239, 5.967], [9.392, 8.995, 9.686], [6.066, 3.342, 14.633], [5.784, 4.217, 16.385], [3.583, 3.763, 16.229], [3.806, 9.454, 23.005], [0.305, 5.572, 24.485], [2.053, 1.617, 24.109], [5.682, 5.451, 20.198], [7.302, 4.21, 23.015], [6.749, 8.578, 19.066], [2.055, 6.869, 24.113], [9.044, 5.62, 22.534], [7.306, 8.018, 24.54], [9.042, 0.369, 22.522], [0.304, 8.015, 24.536], [3.564, 9.66, 20.808], [0.304, 4.206, 23.011], [6.931, 9.527, 20.876], [2.115, 2.629, 19.907], [7.744, 1.936, 20.07], [5.557, 8.339, 22.724], [3.939, 4.512, 20.9], [2.053, 5.619, 22.53], [3.043, 7.317, 17.53], [5.795, 0.363, 16.744], [7.302, 2.765, 24.538], [7.304, 9.456, 23.005], [9.051, 3.093, 22.722], [3.143, 8.121, 19.451], [9.053, 8.339, 22.721], [0.303, 9.455, 23.007], [7.298, 0.323, 24.48], [0.092, 4.202, 20.891], [6.14, 0.875, 20.489], [9.498, 4.694, 18.786], [9.05, 1.619, 24.108], [5.552, 3.093, 22.724], [9.525, 4.636, 16.742], [5.555, 5.622, 22.532], [9.952, 7.53, 19.752], [5.907, 10.449, 18.746], [2.029, 4.773, 20.386], [5.494, 0.574, 14.553], [3.806, 0.32, 24.478], [2.056, 3.09, 22.719], [0.304, 2.763, 24.531], [9.488, 2.614, 19.559], [5.551, 0.37, 22.52], [3.804, 8.014, 24.536], [7.365, 4.537, 20.875], [2.054, 8.34, 22.721], [7.376, 6.688, 19.56], [5.556, 6.869, 24.118], [4.374, 1.743, 19.874], [4.546, 7.925, 16.2], [5.552, 1.616, 24.108], [7.725, 0.732, 16.306], [0.076, 0.979, 19.504], [0.296, 0.322, 24.478], [2.5, 5.512, 16.561], [8.492, 9.59, 18.814], [2.053, 0.61, 20.421], [1.025, 4.075, 16.033], [0.607, 7.515, 12.87], [7.599, 4.983, 16.662], [7.301, 5.573, 24.496], [9.053, 6.87, 24.117], [3.801, 2.762, 24.538], [3.804, 4.206, 23.012], [2.051, 0.367, 22.525], [9.708, 8.287, 14.943], [3.804, 5.572, 24.487], [9.413, 2.597, 17.524], [2.59, 1.721, 17.438], [1.985, 10.249, 16.721], [2.231, 2.594, 15.282], [4.757, 5.941, 16.128], [6.763, 2.061, 13.327], [3.506, 10.456, 12.592], [9.002, 5.827, 20.378], [2.021, 6.726, 20.079], [1.159, 4.937, 12.414], [8.338, 5.935, 12.701], [8.036, 3.241, 12.387], [6.244, 8.587, 17.016], [2.51, 6.24, 14.661], [0.564, 1.133, 15.764], [1.93, 9.752, 18.806], [0.589, 9.611, 20.943], [8.525, 8.562, 12.718], [5.004, 7.382, 19.643], [2.248, 6.439, 12.865], [10.224, 9.289, 19.241], [3.677, 2.86, 18.484], [9.24, 1.662, 15.765], [0.083, 9.109, 17.283], [5.236, 4.351, 18.571], [2.553, 4.585, 18.438], [2.564, 3.021, 13.378]]}, "structure_after_r2SCAN": {"cell_angstrom": [10.5, 10.5, 30.0], "elements": "O O Si O O O O Si O O O Si O O O Si O Si Si O O O O O O O Si O Si Si O O O Si O O Si O Si O Si O O O O Si O O Si O Si O O O O Si O O Si O O Si Si O O Si Si O Si Si O O O Hf O Hf O Hf Hf Hf Hf Hf O O O O O Hf O O O O O O O Hf O Hf O Hf O Hf O O Hf O Hf O Hf O O O Hf O O O O Hf O O O O O Hf O Hf Hf O O O Hf O Hf O O O O Hf O Hf O O O O O Zr Zr O Zr O Zr O O O O O O O O O O O Nb Nb Nb Nb O O O O", "tags": "01110110011110011111010011011001010100000110011000001100011110110000110111122212122222121112121122212221112212111122212212121121121111112222212111111111111111111111111111", "positions_angstrom": [[8.967, 6.445, 8.503], [1.79, 8.781, 15.458], [1.518, 3.384, 12.177], [4.98, 6.724, 10.108], [9.405, 0.626, 8.389], [6.078, 7.231, 12.511], [9.107, 4.808, 10.545], [9.169, 3.607, 6.634], [5.308, 5.463, 5.675], [5.406, 2.397, 17.206], [0.139, 10.136, 13.025], [7.665, 7.353, 12.156], [3.926, 5.599, 12.284], [7.286, 8.563, 8.266], [1.901, 3.538, 7.916], [4.159, 10.457, 14.062], [9.355, 0.805, 11.066], [2.052, 4.299, 9.314], [8.822, 0.042, 9.753], [2.777, 9.674, 10.097], [4.008, 9.13, 7.756], [3.622, 4.699, 9.439], [6.119, 5.39, 8.108], [0.86, 5.498, 9.176], [5.229, 9.503, 10.997], [3.062, 0.765, 14.981], [3.455, 10.267, 8.751], [6.395, 4.905, 11.338], [3.656, 9.381, 11.43], [6.698, 5.622, 6.556], [3.082, 10.198, 5.594], [9.222, 3.489, 15.053], [2.336, 0.606, 7.927], [10.036, 8.654, 13.328], [7.866, 4.524, 6.209], [0.362, 2.303, 12.587], [9.377, 0.523, 6.762], [7.292, 7.122, 6.2], [1.704, 3.716, 6.313], [3.676, 7.601, 5.46], [1.979, 0.696, 6.332], [5.878, 1.501, 11.643], [4.444, 8.912, 14.442], [3.804, 6.419, 7.64], [4.608, 0.813, 9.274], [0.405, 8.142, 16.017], [8.74, 1.177, 13.739], [8.884, 2.026, 6.31], [8.414, 7.812, 9.177], [9.402, 3.874, 8.219], [4.685, 5.792, 8.831], [0.396, 0.261, 6.185], [1.792, 3.291, 10.575], [4.085, 9.93, 16.967], [2.661, 4.949, 5.75], [9.754, 5.168, 9.124], [0.123, 4.007, 5.952], [0.416, 6.599, 16.554], [9.907, 1.01, 12.555], [3.129, 8.003, 12.022], [7.709, 7.331, 10.547], [7.172, 8.71, 6.633], [7.994, 4.72, 11.713], [7.218, 0.241, 9.776], [8.358, 9.813, 6.264], [4.127, 9.036, 6.139], [3.829, 6.07, 6.057], [2.122, 2.226, 5.756], [5.297, 6.106, 11.594], [5.751, 0.448, 10.415], [5.762, 9.239, 5.967], [9.387, 8.999, 9.7], [6.167, 3.446, 14.596], [5.887, 4.375, 16.32], [3.683, 3.916, 16.193], [3.931, 9.729, 22.949], [0.429, 5.848, 24.429], [2.178, 1.892, 24.053], [5.801, 5.679, 20.115], [7.426, 4.485, 22.959], [6.909, 8.791, 19.016], [2.179, 7.144, 24.057], [9.169, 5.895, 22.478], [7.431, 8.293, 24.484], [9.167, 0.644, 22.466], [0.429, 8.29, 24.48], [3.692, 9.902, 20.747], [0.428, 4.482, 22.955], [7.072, 9.764, 20.815], [2.243, 2.866, 19.864], [7.825, 2.159, 19.963], [5.682, 8.614, 22.668], [4.066, 4.761, 20.841], [2.178, 5.894, 22.474], [3.152, 7.507, 17.451], [5.893, 0.552, 16.705], [7.426, 3.04, 24.482], [7.428, 9.731, 22.95], [9.175, 3.368, 22.666], [3.289, 8.359, 19.356], [9.178, 8.614, 22.665], [0.427, 9.73, 22.951], [7.423, 0.598, 24.424], [0.207, 4.47, 20.822], [6.241, 1.089, 20.414], [9.583, 4.9, 18.701], [9.174, 1.894, 24.052], [5.677, 3.368, 22.668], [9.628, 4.794, 16.658], [5.68, 5.897, 22.476], [10.046, 7.773, 19.758], [6.002, 10.634, 18.694], [2.157, 5.014, 20.332], [5.57, 0.697, 14.512], [3.93, 0.595, 24.422], [2.18, 3.365, 22.663], [0.429, 3.038, 24.475], [9.578, 2.84, 19.481], [5.676, 0.645, 22.464], [3.929, 8.289, 24.48], [7.478, 4.777, 20.824], [2.179, 8.615, 22.665], [7.497, 6.892, 19.483], [5.68, 7.144, 24.062], [4.488, 1.962, 19.807], [4.718, 8.072, 16.175], [5.676, 1.891, 24.052], [7.803, 0.928, 16.259], [0.183, 1.223, 19.469], [0.42, 0.597, 24.422], [2.602, 5.686, 16.505], [8.634, 9.832, 18.72], [2.178, 0.839, 20.367], [1.134, 4.216, 15.99], [0.588, 7.554, 12.821], [7.707, 5.142, 16.55], [7.425, 5.848, 24.44], [9.177, 7.145, 24.061], [3.925, 3.037, 24.482], [3.929, 4.481, 22.956], [2.176, 0.642, 22.47], [9.752, 8.396, 14.923], [3.928, 5.847, 24.431], [9.502, 2.768, 17.456], [2.705, 1.878, 17.402], [2.1, 10.375, 16.667], [2.327, 2.739, 15.255], [4.837, 6.084, 16.068], [6.805, 2.125, 13.291], [3.536, 10.541, 12.578], [9.125, 6.04, 20.313], [2.186, 6.968, 20.007], [1.168, 4.963, 12.392], [8.342, 5.974, 12.706], [8.099, 3.281, 12.37], [6.4, 8.764, 16.977], [2.549, 6.367, 14.602], [0.669, 1.267, 15.753], [2.025, 9.971, 18.764], [0.721, 9.859, 20.897], [8.518, 8.605, 12.711], [5.137, 7.614, 19.568], [2.245, 6.496, 12.818], [10.35, 9.516, 19.199], [3.771, 3.069, 18.415], [9.344, 1.814, 15.703], [0.224, 9.217, 17.258], [5.349, 4.565, 18.5], [2.653, 4.792, 18.385], [2.629, 3.072, 13.329]]}, "run_times": ["melt and quench of 2 cells with the learned potential PET-MAD, 64 runs (170 atoms): 2,002 to 7,638 s each on 4 vCPUs (AMD EPYC, Intel Xeon).", "r²SCAN relaxation, 128 runs (170 atoms): 120 to 1,322 s each on 16 vCPUs (AMD EPYC, Intel Xeon).", "HSE06 single point, 4 runs (170 atoms): 693 to 792 s each on 16 vCPUs (AMD EPYC)."]}